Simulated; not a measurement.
{"series": "Knocking atoms off bare Mo(100), then modified (added N: 2 in the cell, or 2.5 per nm²), along the normal", "what_changes": "the kicked atoms", "about": "These values are gathered from the members' own records, and the series may have further members that aren't given here. A pair of members is compared in the methods that have both. The methods disagree on it if two put it in opposite orders, each by more than any stated margin, and it's otherwise too close to tell if one is within that margin. Signs are counted likewise. A percentage is null where the mean size is within the margin. Agreement between methods doesn't show that they're right.", "quantities": [{"quantity": "the least kick that takes it off, in eV", "methods_and_checks": ["Molecular dynamics in r²SCAN in VASP, on few k-points, with each threshold found to within 3%. Where surfaces are compared, each has one site, chosen for its few bonds to the host, and beside a foreign atom if any is. It needn't be the easiest site. A group's atoms all get the same velocity, and the threshold for a recoil of just one of them could be quite different. A sample was searched again in other functionals. Three thresholds in r²SCAN were checked against electron-beam damage. A threshold's largest part is the energy to free an atom, which was checked by 24 elements' cohesive energies, without zero-point or spin–orbit terms. In r²SCAN those are a mean of 0.36 eV (6%) off, and the differences between elements 0.51 eV (25%), of which 94% have the right sign. The three thresholds meet the marks that were set beforehand, but those differences miss theirs, of 20%, so a comparison between elemental solids is rough."], "members": [{"member": "Mo from atom 50, with 11 bonds to Mo and N", "note": "Its own record lists doubts.", "r²SCAN": 6.61}, {"member": "MoN from atom 50, with 14 bonds to Mo and N", "note": "Mo leaves. Its own record lists doubts.", "r²SCAN": 7.74}, {"member": "N from atom 56, with 5 bonds to Mo", "note": "Its own record lists doubts.", "r²SCAN": 7.77}]}, {"quantity": "the frozen removal energy, in eV", "methods_and_checks": ["In VASP, on few k-points. The energy to take the kicked atoms far away with every atom frozen, theirs and the slab's, as single points on the r²SCAN structure. The slab and the free atoms are each neutral, and each the lowest that a few starting spins led to. The other methods start from r²SCAN's electronic states, and only rVV10 has long-range dispersion. Nothing relaxes, so it's more than a desorption energy. It can't be measured."], "members": [{"member": "Mo from atom 50, with 11 bonds to Mo and N", "note": "Its own record lists doubts.", "r²SCAN": 6.83, "r²SCAN+rVV10": 7.23, "PBEsol": 8.48, "RPBE": 6.56}, {"member": "MoN from atom 50, with 14 bonds to Mo and N", "note": "Its own record lists doubts.", "r²SCAN": 11.84, "r²SCAN+rVV10": 12.34, "PBEsol": 13.61, "RPBE": 10.94}, {"member": "N from atom 56, with 5 bonds to Mo", "note": "Its own record lists doubts.", "r²SCAN": 7.66, "r²SCAN+rVV10": 7.79, "PBEsol": 8.41, "RPBE": 7.29}], "agreement": {"margin": 0.1, "all methods": {"on_each_member's_sign": {"agree": 3, "disagree": 0}, "on_each_pair's_order": {"agree": 2, "disagree": 0, "too_close_to_tell": 1}}, "r²SCAN+rVV10 against r²SCAN": {"on_each_member's_sign": {"agree": 3, "disagree": 0}, "on_each_pair's_order": {"agree": 3, "disagree": 0}, "mean_difference": 0.343, "mean_absolute_difference_as_percent_of_the_mean_size": 3.9, "mean_absolute_difference_in_changes_between_members_as_percent_of_their_mean_size": 7.4}, "PBEsol against r²SCAN": {"on_each_member's_sign": {"agree": 3, "disagree": 0}, "on_each_pair's_order": {"agree": 2, "disagree": 0, "too_close_to_tell": 1}, "mean_difference": 1.39, "mean_absolute_difference_as_percent_of_the_mean_size": 15.8, "mean_absolute_difference_in_changes_between_members_as_percent_of_their_mean_size": 20.4}, "RPBE against r²SCAN": {"on_each_member's_sign": {"agree": 3, "disagree": 0}, "on_each_pair's_order": {"agree": 3, "disagree": 0}, "mean_difference": -0.513, "mean_absolute_difference_as_percent_of_the_mean_size": 5.8, "mean_absolute_difference_in_changes_between_members_as_percent_of_their_mean_size": 12.6}}}]}